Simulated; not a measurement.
{"formula": "K2LiFeH6", "space_group": "P-3m1", "property": "effective masses", "method": {"name": "r²SCAN without spin–orbit coupling or phonons, as the bare bands' conductivity masses, averaged over each edge's carriers at 300 K", "program": "The DFT code and BoltzTraP2 26.3.1"}, "notes": ["A carrier's mass is the harmonic mean over directions.", "The distance to the next band is the least at one k-point, among the states within 0.1 eV of the edge.", "The masses are averaged over magnetic domains.", "The moments are held in their order, which a real crystal may have lost at 300 K. Another order, even of nearly the same energy, can halve or double a heavy mass.", "Values are capped at 50 mₑ. A heavier mass is only rough, and the interpolation's noise can make it far too light.", "The remaining notes are on the crystal's structure and ground state.", "r²SCAN can choose the wrong magnetic order, or give one to a crystal that really has none."], "caution": "Some of these results are doubtful; see the notes after them.", "structure": {"cell": {"a": 5.619, "c": 4.785}, "sites": [["K", "2d", "1/3", "2/3", 0.276], ["Li", "1a", 0, 0, 0], ["Fe", "1b", 0, 0, 0.5], ["H", "6i", 0.1326, 0.8674, 0.7009]], "relaxed_in": "r²SCAN", "starting_structure": "a calculated one, made by putting other elements into a structure from the Materials Project or the Crystallography Open Database and relaxing it with the learned potential PET-OMat"}, "values": {"electron_mass_mₑ": 6.4, "electron_masses_by_direction_mₑ": {"in the ab plane": 6.2, "along c": 6.9}, "electron_density_of_states_mass_mₑ": 7.1, "effective_density_of_conduction_states_at_300_K_per_cm3": 4.8e+20, "distance_to_the_next_conduction_band_of_its_spin_eV": 0.7, "hole_mass_mₑ": "over 50", "hole_masses_by_direction_mₑ": {"in the ab plane": "over 50", "along c": "over 50"}, "hole_density_of_states_mass_mₑ": 24, "effective_density_of_valence_states_at_300_K_per_cm3": 3e+21, "distance_to_the_next_valence_band_of_its_spin_eV": 0.13}, "ground_state": {"method": "r²SCAN", "program": "dft", "energy_above_hull_meV_per_atom": 0, "magnetic_order": "antiferromagnetic"}, "notes_on_the_results": {"notes": ["Holes: 55 mₑ in the ab plane and 52 along c, with a harmonic mean of 54. Their density-of-states mass, with all bands and valleys, is 24.5 mₑ. At the edge's own wavevector, the next band of its spin lies 0.21 eV lower. Among the states within 0.1 eV of the edge, that vertical distance falls to about 0.13 eV.", "The gap of these bands, 1.28 eV, is well under HSE06's, 3.50, but HSE06 can overstate the gaps of such compounds, so either may be the nearer.", "The magnetic cell is twice as large as the crystal's primitive cell. That folds the bands, so the next band can be the same one, brought from another wavevector.", "The remaining notes are on the crystal's structure and ground state.", "In its magnetic order, a distortion strains the crystal by up to 0.5% and shifts atoms by up to 0.03 Å, which is averaged out in the structure that is given.", "Without a U, the gap in r²SCAN of a compound with moments on an open d shell can be several times too narrow."], "on_the_method": {"known_error": "We have no test on magnets or on bands as narrow as its electrons' and holes', whose masses depend strongly on the functional, and whose real carriers often hop as small polarons."}}, "run_times": {"this_property": ["r²SCAN single point with band energies, 4 runs (20 atoms, 160 k-points, spin-polarised): from 11 s (bands at 55 k-points) to 90 s (bands at 320 k-points) on 16 vCPUs, summing to 2.5 min.", "BoltzTraP2, band interpolation and Boltzmann transport (20 atoms, 6 bands, 189 irreducible k-points): 4 s on 4 vCPUs (AMD EPYC).", "Together these used 41 vCPU-minutes."]}}